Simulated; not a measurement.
{"formula": "Rb3Sc3USe8", "space_group": "R-3m", "property": "effective masses", "method": {"name": "r²SCAN+rVV10 without spin–orbit coupling or phonons, as the bare bands' conductivity masses, averaged over each edge's carriers at 300 K", "program": "The DFT code and BoltzTraP2 26.3.1", "known_error": "We have no test on magnets or on f bands, whose masses depend strongly on the functional."}, "notes": ["A carrier's mass is the harmonic mean over directions.", "The distance to the next band is the least at one k-point, among the states within 0.1 eV of the edge.", "The masses are averaged over magnetic domains.", "A density-of-states mass is that of one band with both spins which would hold as many carriers.", "The moments are held in their order, which a real crystal may have lost at 300 K. Another order, even of nearly the same energy, can halve or double a heavy mass.", "Values are capped at 50 mₑ. A heavier mass is only rough, and the interpolation's noise can make it far too light.", "In reality an actinide's 5f bands are much changed by spin–orbit coupling and by correlation, which are left out, so the figures for any edge that is made of them are only a rough guide.", "Coordinates of k are in the reciprocal axes of the conventional cell.", "The remaining notes are on the crystal's structure and ground state.", "A partly filled 5f shell has several states in r²SCAN, and a calculation can end in one that is up to 0.1 eV per atom above the lowest, with another gap and another ranking of the magnetic orders.", "The ground state's moments on uranium are the spins alone, without the orbital moments that spin–orbit coupling brings. The real moments on uranium, and their order, may be quite different, or they may vanish.", "r²SCAN puts the filled 5f levels of uranium too high and the empty ones too low, so the real gap may be much wider than r²SCAN's.", "r²SCAN+rVV10 can choose the wrong magnetic order, or give one to a crystal that really has none."], "caution": "Some of these results are doubtful; see the notes after them.", "values": {"electron_mass_mₑ": 2.7, "electron_masses_by_direction_mₑ": {"in the ab plane": 1.8, "along c": "over 50"}, "electron_density_of_states_mass_mₑ": 2.6, "effective_density_of_conduction_states_at_300_K_per_cm3": 1.1e+20, "conduction_bottom_at": "zone-boundary point k = (0, 0.5, 1)", "distance_to_the_next_conduction_band_of_its_spin_eV": 0.26, "distance_to_the_conduction_bottom_of_the_other_spin_eV": 0.57, "hole_mass_mₑ": 1.2, "hole_masses_by_direction_mₑ": {"in the ab plane": 0.79, "along c": 21}, "hole_density_of_states_mass_mₑ": 1.0, "effective_density_of_valence_states_at_300_K_per_cm3": 2.6e+19, "valence_top_at": "Γ", "distance_to_the_next_valence_band_of_its_spin_eV": 0.4, "distance_to_the_valence_top_of_the_other_spin_eV": 1.05}, "structure": {"cell": {"a": 7.994, "c": 23.872}, "sites": [["Rb", "9d", 0.5, 0, 0.5], ["Sc", "9e", 0.5, 0, 0], ["U", "3a", 0, 0, 0], ["Se", "6c", 0, 0, 0.2713], ["Se", "18h", 0.1604, 0.8396, 0.603]], "relaxed_in": "r²SCAN+rVV10", "starting_structure": "a calculated one from the Alexandria database"}, "ground_state": {"method": "r²SCAN+rVV10", "program": "dft", "energy_above_hull_meV_per_atom": 4, "magnetic_order": "ferromagnetic", "kind_of_order_is_decided_in_this_method": false}, "notes_on_the_results": {"notes": ["Electrons, whose edge lies at the zone-boundary point k = (0, 0.5, 1): 1.81 mₑ in the ab plane and 100 along c, with a harmonic mean of 2.69. Their density-of-states mass, that of one band with both spins which would hold as many carriers as all their valleys do, is 2.65 mₑ. At the edge's own wavevector, the next band of its spin lies 0.36 eV higher. Among the states within 0.1 eV of the edge, that vertical distance falls to about 0.26 eV. The other spin's edge lies about 0.57 eV higher.", "HSE06 puts the conduction bottom at Γ, so the electrons' masses may differ from these.", "The gap of these bands, 0.36 eV, is well under HSE06's, 2.09, so their edges may be other states than the real ones, or have other shapes.", "The remaining notes are on the crystal's structure and ground state.", "The magnetic order is undecided, since an order that lay near or below parallel spins in rougher runs has no final run on this structure.", "The gap depends on the magnetic order: on the k-points of the final runs in r²SCAN+rVV10, an order with opposed spins at +2.1 meV per U has a gap about 0.3 eV wider than the given order's.", "A distortion to a lower symmetry strains the crystal by up to 0.2% and shifts atoms by up to 0.01 Å, which is averaged out in the structure that is given."]}, "run_times": {"this_property": ["r²SCAN+rVV10 single point with band energies, 5 runs (15 atoms, 192 k-points, spin-polarised): from 14 min (bands at 271 k-points) to 21 min (bands at 320 k-points) on 16 vCPUs (Intel Xeon), summing to 87 min.", "BoltzTraP2, band interpolation and Boltzmann transport (15 atoms, 5 bands, 527 irreducible k-points): 5 s on 4 vCPUs (AMD EPYC).", "Together these used 23 vCPU-hours."]}}